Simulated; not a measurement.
{"formula": "OsB2", "space_group": "Pmmn", "property": "relaxed structure and ground state", "method": {"name": "rVV10", "program": "VASP 6.6.1", "in_general": "The crystal is relaxed with density functional theory in VASP, a plane-wave PAW code, using rVV10, a nonlocal van der Waals functional, with spin. DFT starts from a learned potential's guess (PET-MAD or PET-OMat) where that lies near the starting structure, and from the starting structure too where the guess goes far. A few collinear magnetic orders are tried wherever a moment survives, and the relaxation keeps the starting symmetry unless such an order lowers it. All this is at 0 K, for perfectly ordered crystals, without zero-point energy, spin–orbit coupling or a Hubbard U. VASP gives the energies, forces and stresses, and our own optimiser moves the atoms and the cell, with the stress corrected for the finite cutoff."}, "structure": {"origin_choice": 2, "cell": {"a": 2.905, "b": 4.719, "c": 4.115}, "sites": [["Os", "2a", 0.25, 0.25, 0.154], ["B", "4e", 0.25, 0.0569, 0.636]], "relaxed_in": "rVV10", "starting_structure": "a measured one from the Crystallography Open Database", "before_relaxation": {"space_group": "Pmmn", "origin_choice": 2, "cell": {"a": 2.872, "b": 4.684, "c": 4.076}, "sites": [["Os", "2a", 0.25, 0.25, 0.1535], ["B", "4e", 0.25, 0.058, 0.632]]}}, "values": {"volume_Å3_per_atom": 9.4, "density_g_per_cm3": 12.47, "formation_energy_eV_per_atom": -0.15, "band_gap_eV": 0.0, "magnetic_order": "none"}, "measured": ["Measured at an unlisted temperature: a = 2.872 Å, b = 4.684 Å and c = 4.076 Å (Acta Chemica Scandinavica, 1963; COD 1510804). The relaxed volume is 2.9% larger. In the measured cell, the relaxed fractional coordinates put every atom within 0.02 Å of its measured place."], "notes_on_the_results": {"notes": ["Relaxed OsB₂: space group Pmmn, 6 atoms in the primitive cell, 9.40 Å³ per atom, 12.47 g/cm³", "Neighbours: Os has 8 B (2 at 2.18, 4 at 2.23 and 2 at 2.32 Å) and 6 Os (2 at 2.90 and 4 at 3.05 Å). B has 3 B (1 at 1.82 and 2 at 1.91 Å) and 4 Os (1 at 2.18, 2 at 2.23 and 1 at 2.32 Å).", "Formation energy: −0.150 eV per atom, from hcp Os (space group P6_3/mmc) and α-rhombohedral B (space group R-3m).", "Magnetism: no moments. No lower state came from starting with parallel spins.", "Band gap (rVV10): none, so it is a metal. The density of states at the Fermi level, averaged over about 0.1 eV, is 0.22 per eV per atom."]}, "run_times": {"this_calculation": ["VASP, rVV10 single point, 4 runs (6 atoms): from 18 s (72 k-points, spin-polarised, light settings) to 40 s (400 k-points, spin-polarised, light settings) on 16 vCPUs, summing to 1.9 min.", "The learned potential PET-OMat, finite-difference Hessian to precondition DFT's relaxation, 2 runs (6 atoms): 9 to 10 s each on 4 vCPUs (AMD EPYC).", "VASP, rVV10 relaxation, 2 runs (6 atoms): 78 s (350 k-points, 4 steps) and 92 s (756 k-points, 3 steps) on 16 vCPUs (AMD EPYC).", "VASP, rVV10 single point with band energies (6 atoms, 756 k-points, bands at 345 k-points): 64 s on 16 vCPUs (AMD EPYC).", "Together these used 93 vCPU-minutes."]}}